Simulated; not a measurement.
{"formula": "Ba2(O2)F2", "space_group": "C2/m", "property": "band gap", "method": {"name": "HSE06, without phonons or spin–orbit coupling, but for the values that name the coupling", "program": "dft"}, "notes": ["HSE06's band edges were sought on its k-mesh, at points where the ground state's bands lie at or near their edges, and where its own levels pointed to a narrower gap. So a place that symmetry doesn't fix is usually taken from those bands, and is only rough.", "Coordinates of k are in the reciprocal axes of the conventional cell."], "caution": "The crystal's structure or ground state is in some doubt; see the notes after the results.", "values": {"band_gap_eV": 4.89, "gap_type": "indirect, but nearly direct", "valence_top_at": "near k = (0, 0.61, 0)", "conduction_bottom_at": "near k = (0, 0.54, 0)", "least_direct_gap_eV": 4.9, "least_direct_gap_at": "near k = (0, 0.56, 0)", "band_gap_with_spin_orbit_eV": 4.89}, "structure": {"cell": {"a": 6.903, "b": 4.712, "c": 6.966, "beta": 93.76}, "sites": [["Ba", "4i", 0.1976, 0, 0.7599], ["O", "4g", 0, 0.342, 0], ["F", "4i", 0.1824, 0, 0.3742]], "relaxed_in": "r²SCAN", "starting_structure": "a calculated one from the Open Quantum Materials Database"}, "ground_state": {"method": "r²SCAN", "program": "dft", "energy_above_hull_meV_per_atom": 43, "band_gap_eV": 3.45, "magnetic_order": "none"}, "notes_on_the_results": {"notes": ["At their nearest, the two edges' k-points lie 0.10 Å⁻¹ apart.", "Spin–orbit coupling doesn't change the gap in r²SCAN on this structure, and so is taken not to change HSE06's.", "The remaining notes are on the crystal's structure and ground state.", "Another structure of this formula, one from OQMD in space group C2/m too but with its atoms arranged differently, lies 25 meV per atom below the crystal."], "on_the_method": {"known_error": "In our tests on crystals other than halides to which it gave 4 to 6 eV, HSE06 missed 14 measured band gaps by 0.4 eV on average, nearly always too narrow, and 28 edges of absorption by as much, either way."}}, "run_times": {"this_property": ["HSE06 single point with band energies (6 atoms, 48 k-points, bands at 6 k-points): 10 s on 16 vCPUs (AMD EPYC).", "r²SCAN+SOC single point with band energies (6 atoms, 96 k-points, with a search for the band edges over many further k-points): 7 s on 16 vCPUs (AMD EPYC).", "Together these used 4.5 vCPU-minutes.", "Of these, the runs added for a study of the band edges with spin–orbit coupling (methods run: r²SCAN+SOC) used 1.9 vCPU-minutes.", "A calculation may also rest on runs that weren't added for it."]}}